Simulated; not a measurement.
{"formula": "Y4PtTeSe2", "space_group": "P2/m", "property": "Bader charges", "method": {"name": "r²SCAN+rVV10, with Bader's analysis of the density", "program": "our DFT code", "known_error": "In our tests on over 100 crystals, our DFT code's and VASP's mean charges of an element differed by 0.01 e in the median, and by about 0.3 e at most, in perchlorates, where our DFT code's match a calculation with all the electrons."}, "notes": ["Sites are numbered by element in the order of the structure's list, and are given only where an element's atoms differ by 0.05 e or more.", "A Bader charge is not an oxidation state: in a salt it's usually smaller, and in an alloy it also counts how the atoms share the space.", "Our own script averages the atoms' charges, and gives any maximum of the density on a bond between two like atoms of a non-metal or metalloid to those atoms.", "Electrons between the atoms, as in an electride, count as an atom's unless the density has a maximum there.", "The values leave out spin–orbit coupling."], "values": {"mean_charges_e": {"Y": 1.75, "Pt": -2.41, "Te": -1.48, "Se": -1.54}, "charges_of_unlike_sites_e": {"Se1": -1.6, "Se2": -1.48}, "mean_basin_volumes_Å3": {"Y": 16.0, "Pt": 36.0, "Te": 37.9, "Se": 33.0}}, "structure": {"cell": {"a": 7.259, "b": 4.069, "c": 7.291, "beta": 108.88}, "sites": [["Y", "2m", 0.2571, 0, 0.7707], ["Y", "2n", 0.2348, 0.5, 0.2233], ["Pt", "1a", 0, 0, 0], ["Te", "1f", 0, 0.5, 0.5], ["Se", "1e", 0.5, 0.5, 0], ["Se", "1g", 0.5, 0, 0.5]], "relaxed_in": "r²SCAN+rVV10", "starting_structure": "a calculated one from the Alexandria database"}, "ground_state": {"method": "r²SCAN+rVV10", "program": "our DFT code", "energy_above_hull_meV_per_atom": 68, "magnetic_order": "none"}, "run_times": {"this_property": ["Our DFT code, r²SCAN+rVV10 single point with Bader charges (8 atoms, 420 k-points): 17 s on 16 vCPUs (AMD EPYC)."]}}